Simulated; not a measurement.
{"formula": "Y3GeO7", "space_group": "C222_1", "property": "electric field gradients and quadrupole couplings", "method": {"name": "r²SCAN", "program": "dft", "known_error": "In our tests on 74 crystals, none a known magnet or with a U, 83 quadrupole couplings lay typically 10% from the measured ones, but small ones can be far off, and in four salts with nearly degenerate d orbitals Fe's Mössbauer splittings were mostly 1.6 to 3 times too large."}, "notes": ["The gradients are for atoms at rest. Vzz is the tensor's principal value of largest size. A coupling is the size of eQVzz/h, for the isotope's tabulated quadrupole moment Q (Stone, IAEA, INDC(NDS)-0833, 2021). A site's number counts its element's sites in the structure's order.", "The gradients are those of the magnetic state, whose order, uneven filling of the orbitals or slight distortion can give a site a gradient or an asymmetry that the structure's symmetry forbids. Where it makes a site's atoms differ, the largest is given. An NQR line leaves out the hyperfine field of that order, which would split it.", "The remaining notes are on the crystal's structure and ground state.", "Where the moments lie on non-metals, the gap in r²SCAN can be far narrower than a hybrid functional's.", "r²SCAN can choose the wrong magnetic order, or give one to a crystal that really has none."], "caution": "Some of these results are doubtful; see the notes after them.", "values": {"sites": {"Y1": {"Vzz_1e21_V_per_m2": -11.1, "asymmetry": 0.95}, "Y2": {"Vzz_1e21_V_per_m2": 8.56, "asymmetry": 0.71}, "Ge": {"Vzz_1e21_V_per_m2": 4.34, "asymmetry": 0.84, "isotope": "73Ge", "quadrupole_coupling_size_MHz": 20.6, "highest_NQR_line_MHz": 3.22}, "O1": {"Vzz_1e21_V_per_m2": 1.18, "asymmetry": 0.31, "Vzz_axis": "at 84° to its shortest bond (to Y)", "isotope": "17O", "quadrupole_coupling_size_MHz": 0.732, "highest_NQR_line_MHz": 0.216}, "O2": {"Vzz_1e21_V_per_m2": 7.66, "asymmetry": 0.84, "Vzz_axis": "at 19° to its shortest bond (to Ge)", "isotope": "17O", "quadrupole_coupling_size_MHz": 4.74, "highest_NQR_line_MHz": 1.29}, "O3": {"Vzz_1e21_V_per_m2": 2.61, "asymmetry": 0.53, "Vzz_axis": "at 86° to its shortest bond (to Y)", "isotope": "17O", "quadrupole_coupling_size_MHz": 1.62, "highest_NQR_line_MHz": 0.462}, "O4": {"Vzz_1e21_V_per_m2": 11.5, "asymmetry": 0.9, "Vzz_axis": "at 65° to its shortest bond (to Ge)", "isotope": "17O", "quadrupole_coupling_size_MHz": 7.1, "highest_NQR_line_MHz": 1.91}, "O5": {"Vzz_1e21_V_per_m2": 6.9, "asymmetry": 0.33, "Vzz_axis": "at 13° to its shortest bond (to Ge)", "isotope": "17O", "quadrupole_coupling_size_MHz": 4.27, "highest_NQR_line_MHz": 1.26}}}, "structure": {"cell": {"a": 7.468, "b": 10.108, "c": 7.345}, "sites": [["Y", "4a", 0.0271, 0, 0], ["Y", "8c", 0.2289, 0.272, 0.7549], ["Ge", "4a", 0.4863, 0, 0], ["O", "4b", 0, 0.134, 0.25], ["O", "4b", 0, 0.5609, 0.25], ["O", "4b", 0, 0.8625, 0.25], ["O", "8c", 0.189, 0.3874, 0.0317], ["O", "8c", 0.1964, 0.3749, 0.4744]], "relaxed_in": "r²SCAN", "starting_structure": "a calculated one from the Alexandria database"}, "ground_state": {"method": "r²SCAN", "program": "dft", "energy_above_hull_meV_per_atom": 92, "magnetic_order": "ferromagnetic", "kind_of_order_is_decided_in_this_method": false}, "notes_on_the_results": {"notes": ["By Löwdin's projections, O2's p orbital along the axis of Vzz holds 1.55 electrons, and the two across it 1.75 each on average; O4's p orbital along the axis of Vzz holds 1.40 electrons, and the two across it 1.72 each on average; O5's p orbital along the axis of Vzz holds 1.57 electrons, and the two across it 1.73 each on average. These counts move charge from anions to cations, so they compare only between sites with like neighbours, and to about 0.03 electron. In our tests such counts followed large changes of a gradient, but not always those of about 10%.", "Where the asymmetry is near 1, Vzz's sign and axis say little.", "The remaining notes are on the crystal's structure and ground state.", "The magnetic order is undecided, since the lowest states are too close to rank with confidence.", "The gap depends on the order: in r²SCAN and on the same k-points, another state, with opposed spins and no net moment, has a gap that is 0.09 eV wider."]}, "run_times": {"this_property": ["r²SCAN single point with electric field gradients (22 atoms, 144 k-points, spin-polarised): 30 s on 16 vCPUs (AMD EPYC).", "r²SCAN single point (22 atoms, 144 k-points, spin-polarised): 32 s on 16 vCPUs (AMD EPYC).", "Together these used 17 vCPU-minutes."]}}